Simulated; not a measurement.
{"formula": "Rb2MnF6", "space_group": "Fm-3m", "property": "effective masses", "method": {"name": "r²SCAN+U without spin–orbit coupling or phonons, as the bare bands' conductivity masses, averaged over each edge's carriers at 300 K", "program": "The DFT code and BoltzTraP2 26.3.1"}, "notes": ["The distance to the next band is the least at one k-point, among the states within 0.1 eV of the edge.", "A density-of-states mass is that of one band with both spins which would hold as many carriers.", "The moments are held in their order, which a real crystal may have lost at 300 K. Another order, even of nearly the same energy, can halve or double a heavy mass.", "These masses can depend strongly on the U, and with the same U two codes differed by a quarter in one of our tests. Real carriers in such a crystal may hop as small polarons, which are left out.", "The remaining notes are on the crystal's structure and ground state.", "In our tests on five chlorides and bromides, the gap in r²SCAN with a U was up to 1.5 eV too narrow. We have tested no fluoride, whose gap may be several eV too narrow.", "r²SCAN+U can choose the wrong magnetic order, or give one to a crystal that really has none."], "caution": "Some of these results are doubtful; see the notes after them.", "values": {"electron_mass_mₑ": 4.7, "electron_density_of_states_mass_mₑ": 5.0, "effective_density_of_conduction_states_at_300_K_per_cm3": 2.8e+20, "conduction_bottom_at": "X", "distance_to_the_next_conduction_band_of_its_spin_eV": 0.12, "distance_to_the_conduction_bottom_of_the_other_spin_eV": 0.69, "hole_mass_mₑ": 39, "hole_density_of_states_mass_mₑ": 35, "effective_density_of_valence_states_at_300_K_per_cm3": 5.2e+21, "valence_top_at": "X", "distance_to_the_next_valence_band_of_its_spin_eV": 0.0, "distance_to_the_valence_top_of_the_other_spin_eV": 0.26}, "structure": {"cell": {"a": 8.472}, "sites": [["Rb", "8c", 0.25, 0.25, 0.25], ["Mn", "4a", 0, 0, 0], ["F", "24e", 0.214, 0, 0]], "relaxed_in": "r²SCAN+U (U = 1.7 eV on Mn)", "starting_structure": "a measured one from the Crystallography Open Database"}, "ground_state": {"method": "r²SCAN+U", "program": "dft", "energy_above_hull_meV_per_atom": 0, "magnetic_order": "ferromagnetic", "kind_of_order_is_decided_in_this_method": false}, "notes_on_the_results": {"notes": ["Two bands of one spin meet at the valence top.", "The remaining notes are on the crystal's structure and ground state.", "The magnetic order is undecided, since the lowest states are too close to rank with confidence.", "The gap depends on the order: in r²SCAN+U and on the same k-points, another state, with opposed spins and no net moment, has a gap that is 0.06 eV wider."], "on_the_method": {"known_error": "We have no test on magnets or on bands as narrow as its electrons' and holes', whose masses depend strongly on the functional and the U, and whose real carriers often hop as small polarons."}}, "run_times": {"this_property": ["r²SCAN+U single point with band energies, 3 runs (9 atoms, 432 k-points, spin-polarised): from 11 s (bands at 1 k-point) to 18 s (bands at 20 k-points) on 4 vCPUs (AMD EPYC), summing to 44 s.", "r²SCAN+U single point with band energies, 3 runs (9 atoms, 432 k-points, spin-polarised): from 9 s (bands at 99 k-points) to 17 s (bands at 320 k-points) on 16 vCPUs (AMD EPYC), summing to 42 s.", "BoltzTraP2, band interpolation and Boltzmann transport (9 atoms, 11 bands, 119 irreducible k-points): 12 s on 4 vCPUs (AMD EPYC).", "Together these used 15 vCPU-minutes."]}}